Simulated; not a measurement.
{"formula": "Mn3RhN", "space_group": "Pm-3m", "property": "optical response and colour of a metal", "method": {"name": "r²SCAN", "program": "dft", "known_error": "In our tests on 21 metals, its reflectance near 633 nm missed the measured one by 4 percentage points in the median, but by 19 to 28 in copper, TiN and AuAl₂, and in an earlier test by 38 in VN."}, "notes": ["The spectrum is that of independent particles, without local fields or spin–orbit coupling. The free electrons' damping isn't calculated, but taken as 0.1 eV. The transitions between bands are smeared by 0.1 eV, and their lifetimes, which would smooth peaks and dips, are left out.", "A reflectance is a flat surface's at normal incidence, and the colour is that of its mirror reflection in daylight. They and ε are means over polarisations. The film is free-standing and has that mean ε, and the sunlight is AM1.5G. The sphere is far smaller than the wavelength, and a value for a range is a mean over photon energy. The dip is the lowest clear local minimum from 390 to 750 nm, and its place is only rough.", "These are the figures of the magnetic order that is given, and can change much with that order. The plasma energy and colour can be far off if the moments are false. Its magnetic order, with its orbitals, has less symmetry than the structure, and so adds to any difference between polarisations. Domains, or warmth, would average that part out.", "The lowest plasmon is taken as the first energy at which ε₁ rises through zero with an ε₂ under 2, or under 5 if that zero is sharp. The strongest peak of energy loss can lie far higher. Over 8 eV ε₁ often grazes zero, so the plasmon can be many eV wide, and another zero could have counted. Its energy hasn't been tested against measurement.", "The remaining notes are on the crystal's structure and ground state.", "r²SCAN can give a metal moments that are too large, or that the real one lacks, and can choose the wrong order.", "r²SCAN's large moments on Mn made several metals' volumes over 5% too large in our tests."], "caution": "The crystal's structure or ground state is in some doubt; see the notes after the results.", "structure": {"cell": {"a": 3.927}, "sites": [["Mn", "3c", 0, 0.5, 0.5], ["Rh", "1a", 0, 0, 0], ["N", "1b", 0.5, 0.5, 0.5]], "relaxed_in": "r²SCAN", "starting_structure": "a measured one from the Crystallography Open Database"}, "values": {"unscreened_plasma_energy_of_free_electrons_eV": 3.38, "lowest_plasmon_eV": 18.39, "interband_onset_eV": null, "reflectance_percent": {"450 nm": 51, "550 nm": 53, "633 nm": 52, "650 nm": 52}, "permittivity_at_633_nm": {"ε1": 1.6, "ε2": 20}, "dip_in_reflectance": {"wavelength_nm": 510, "reflectance_percent": 50}, "interband_ε2": {"0.5 eV": 73, "0.75 eV": 33, "1 eV": 33, "1.25 eV": 31, "1.5 eV": 24, "2 eV": 19, "3 eV": 17, "5 eV": 6.8}, "colour_CIELAB": {"L*": 77, "a*": 0, "b*": 0, "C*": 0}, "sunlight_absorbed_by_an_opaque_piece_percent": 43, "daylight_through_a_10_nm_film_percent": 24, "width_of_hyperbolic_range_eV": null, "absorption_of_a_small_sphere_in_water_um2_per_um3": {"400 to 700 nm": 14, "700 to 1350 nm": 5.3}, "mean_interband_ε2_from_800_to_2500_nm": 35}, "ground_state": {"method": "r²SCAN", "program": "dft", "energy_above_hull_meV_per_atom": 0, "magnetic_order": "antiferromagnetic"}, "notes_on_the_results": {"notes": ["The mean ε₁ first rises through zero at 0.87 eV, but with an ε₂ of 34 that is too damped to count as a plasmon. The lowest zero that is sharp, or has little loss, is the plasmon at 18.39 eV.", "The mean ε₂ of the transitions between bands is already over 1 at 0.3 eV, the lowest energy that is looked at, so no onset is given. A clear window, in which it stays under 1 just above the plasmon, is looked for only where the plasmon lies under 5 eV.", "At 633 nm, depending on the polarisation, the reflectance runs from 46 to 54%, a contrast of 8 points.", "The absorption of a small sphere of it in water has no strong, clear peak between 0.5 and 5 eV, but rises to 74 μm² per μm³ by 5 eV. The sphere's plasmon needs ε₁ near −3.5 and a small ε₂.", "From 0.83 eV to 1.83 eV, ε₁ is negative for one polarisation and positive for another, and that is the widest of several such stretches. But to count as hyperbolic it has to be larger in size than ε₂ in both, and no such range is 0.05 eV wide. Within that stretch it comes nearest at 0.91 eV, where ε is −5.2 + 39i along c and 4.4 + 32i along b.", "The order of its spins splits polarisations that the structure makes alike, so its contrast between polarisations and any hyperbolic range may owe something to that order, and aren't given as values.", "The remaining notes are on the crystal's structure and ground state.", "Learned potentials relaxed some other structures of this formula and put them higher, and DFT didn't calculate them, so one may still be lower.", "In its magnetic order, a distortion strains the crystal by up to 1.2% and shifts atoms by up to 0.06 Å, which is averaged out in the structure that is given."]}, "run_times": {"this_property": ["r²SCAN single point with independent-particle optics (10 atoms, 1,024 k-points, 80 empty bands, spin-polarised): 89 min on 16 vCPUs (Intel Xeon)."]}}